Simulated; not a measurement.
{"formula": "CsBa2YBr8", "space_group": "P2/m", "property": "orbital make-up of the electronic states", "method": {"name": "r²SCAN+rVV10, with Löwdin's projections of the states", "program": "our DFT code", "known_error": "In our tests on 61 crystals, our DFT code and VASP agreed within 0.05 eV on a centre and 1 point on a share nine times in ten, but another choice of orbitals often changes a share by 10 to 60% of itself, and typically moves a centre by 0.1 eV, or by 0.3 for an early metal's d and 0.7 for a metal's p."}, "notes": ["Our DFT code projects the states on free atoms' orbitals, made orthogonal by Löwdin's method, and our own script averages over energy, so counts and shares are approximate.", "A shell's centre is the mean energy of the middle 80% of its filled states, over all its element's atoms, and its marks are the means around their 10% and 90% points. Its count includes its share of the bonds, so a formally empty shell has one too.", "Energies are from the valence-band top, and states are counted down to −17 eV. A shell may have gaps between its marks, so its centre is a mean and needn't be a level. Weight in a distant band can pull a mark far out, and the centre too.", "The shares of the highest filled and the lowest empty state are means over any states that are degenerate with them. Those within 0.3 eV can differ, since a flatter band nearby can outweigh that state.", "The rest of the states lies in shells that aren't named, such as most elements' outer s, or in no orbital, as between the atoms. Most metals' empty p shells aren't projected on, so their neighbours' counts and shares take in part of that weight.", "The empty d shell of Ba is projected on for the shares, and not for the counts.", "The empty d shell of Cs isn't projected on, so the other atoms' shares take in part of that weight.", "The d shells of Ba and Y are wide enough to take in part of the neighbours' states, so their weight in the filled states can be too high.", "These states are calculated without spin–orbit coupling, which would split Ba 5p, Br 4p and Cs 5p.", "The remaining notes are on the crystal's structure and ground state.", "The gap of a halide in r²SCAN+rVV10 is typically 25 to 35% too narrow, by our tests."], "caution": "The crystal's structure or ground state is in some doubt; see the notes after the results.", "structure": {"cell": {"a": 7.554, "b": 10.32, "c": 6.026, "beta": 106.23}, "sites": [["Cs", "1a", 0, 0, 0], ["Ba", "2l", 0.5, 0.2501, 0.5], ["Y", "1b", 0, 0.5, 0], ["Br", "2m", 0.2779, 0, 0.5846], ["Br", "2n", 0.2238, 0.5, 0.456], ["Br", "4o", 0.2415, 0.2982, 0.9562]], "relaxed_in": "r²SCAN+rVV10", "starting_structure": "a calculated one from the Alexandria database"}, "values": {"filled_shells": {"Cs 5p": {"electrons_per_atom": 6.0, "centre_eV": -6.46, "lower_mark_eV": -6.5, "upper_mark_eV": -6.3}, "Ba 5p": {"electrons_per_atom": 6.0, "centre_eV": -11.56, "lower_mark_eV": -12.1, "upper_mark_eV": -11.3}, "Y 4d": {"electrons_per_atom": 1.6, "centre_eV": null, "lower_mark_eV": null, "upper_mark_eV": -1.2}, "Br 4p": {"electrons_per_atom": 5.6, "centre_eV": -1.33, "lower_mark_eV": -2.5, "upper_mark_eV": -0.4}}, "shares_within_0.3_eV_of_the_valence_band_top_percent": {"Br 4p": 97, "Ba 5d": 2, "the rest": 1}, "shares_within_0.3_eV_of_the_conduction_band_bottom_percent": {"Y 4d": 79, "Br 4p": 6, "Ba 5d": 6, "the rest": 9}, "shares_of_the_highest_filled_state_percent": {"Br 4p": 97, "Ba 5d": 2, "the rest": 1}, "shares_of_the_lowest_empty_state_percent": {"Y 4d": 83, "Br 4p": 3, "Ba 5d": 1, "the rest": 13}}, "ground_state": {"method": "r²SCAN+rVV10", "program": "our DFT code", "energy_above_hull_meV_per_atom": 93, "magnetic_order": "none"}, "notes_on_the_results": {"notes": ["Part of Y 4d lies far down, among the s bands, which pull its lower mark down to −13.4 eV, and can pull its centre too, which comes out at −3.16 eV, so neither is given as a value.", "The highest energy at which Cs 5p holds most of the states is −6.31 eV, and the next band begins 3.25 eV above that. The highest energy at which Ba 5p holds most of the states is −11.26 eV, and the next band begins 4.70 eV above that.", "The remaining notes are on the crystal's structure and ground state.", "The crystal's relaxation moved far from the starting structure."]}, "run_times": {"this_property": ["Our DFT code, r²SCAN+rVV10 single point with density of states, 2 runs (12 atoms, 60 k-points, 480-point k-mesh for the density of states): 30 to 51 s each on 16 vCPUs.", "Of these, the runs added for the analysis of the shells (methods run: r²SCAN+rVV10) used 14 vCPU-minutes.", "Of these, the runs added for the analysis of the band edges (methods run: r²SCAN+rVV10) used 8.0 vCPU-minutes.", "A calculation may also rest on runs that weren't added for it."]}}